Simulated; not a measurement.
{"formula": "SrSi2", "space_group": "P4_332", "property": "core-level binding energy in X-ray photoemission", "of": {"line": "Si 2p3/2"}, "method": {"name": "HSE06 without the valence electrons' spin–orbit coupling, with a core electron lifted to the Fermi level on one atom in a supercell of 24 atoms, and the valence electrons relaxed (ΔSCF)", "program": "dft", "known_error": "In our tests without moments, this calculation in HSE06 missed 25 measured lines of B to Ti by 0.45 eV on average, mostly on the low side."}, "notes": ["The energies are the calculation's own, with no measured line to set their scale. In the supercell, the DFT code's search for a lower state of the electrons was off. Satellites, vibrations and surfaces are left out."], "caution": "The crystal's structure or ground state is in some doubt; see the notes after the results.", "structure": {"cell": {"a": 6.544}, "sites": [["Sr", "4a", 0.125, 0.125, 0.125], ["Si", "8c", 0.4218, 0.4218, 0.4218]], "relaxed_in": "r²SCAN", "starting_structure": "a measured one from the Crystallography Open Database"}, "values": {"binding_energy_from_the_fermi_level_eV": 99.34, "counted_from": "the Fermi level"}, "ground_state": {"method": "r²SCAN", "program": "dft", "energy_above_hull_meV_per_atom": 0, "magnetic_order": "none"}, "notes_on_the_results": {"notes": ["The same calculation in plain r²SCAN gives 100.92 eV. Part of that difference is the core's own, and alike in all of the element's crystals.", "The remaining notes are on the crystal's structure and ground state.", "The ground state's bands, in r²SCAN, touch or overlap only slightly, and that functional can close a real gap."]}, "run_times": {"this_property": ["HSE06 single point (12 atoms, 128 k-points): 57 s on 16 vCPUs (AMD EPYC).", "HSE06 ΔSCF core-level binding energy from a ground state and a spin-polarised core-hole run (24 atoms, 4×4×4 k-mesh): 7.5 min on 32 vCPUs (AMD EPYC).", "r²SCAN single point (12 atoms, 128 k-points): 7 s on 4 vCPUs (AMD EPYC).", "r²SCAN ΔSCF core-level binding energy from a ground state and a spin-polarised core-hole run (24 atoms, 4×4×4 k-mesh): 22 s on 16 vCPUs (AMD EPYC).", "Together these used 4.4 vCPU-hours."]}}